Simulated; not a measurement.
{"series": "Au in the voids of amorphous compounds that are half Ta", "what_changes": "the other half", "about": "These values are gathered from the members' own records, and the series may have further members that aren't given here. A pair of members is compared in the methods that have both. The methods disagree on it if two put it in opposite orders, each by more than any stated margin, and it's otherwise too close to tell if one is within that margin. Signs are counted likewise. A percentage is null where the mean size is within the margin. Agreement between methods doesn't show that they're right.", "quantities": [{"quantity": "the mean solution energy of an extra atom that was put into a void, against its element, in eV", "methods_and_checks": ["Plane-wave PAW DFT, on paths that a learned potential proposed, in cells of 100 to 120 atoms that learned potentials quenched. The other methods are single points on them, and PBEsol's and RPBE's are scaled to their own volumes. This missed its check. It rests on three loose measurements of Cu's activation energy, with a mark of 25% on average. The last probably includes the energy of solution, and our mean top over the element is 58% under it. We found no value that we could use for amorphous Ta–N, Ta–Si–N, Ti–Si–N, W–N or a carbide. In 32 scored cases in metallic glasses the same barrier was on average 53% off, and too low in all. So these single hops' barriers and rates shouldn't be taken for those of long-range diffusion. No solution energy was checked. Sites differ, so in nitrides and carbides a case's mean solution energy has a standard error of about 0.24 eV (34% of its typical size), and its mean barrier one of 0.23 eV (18%). In other hosts those are 0.16 eV (26%) and 0.18 eV (16%)."], "members": [{"member": "amorphous TaC", "note": "In 1 of 6 places it took a host atom's site. Its record has doubts on 4 of 6 places.", "PBEsol": 0.26, "RPBE": 0.71}, {"member": "amorphous Ta₅₀C₂₅N₂₅", "note": "Its record has doubts on 2 of 6 places.", "PBEsol": 1.28, "RPBE": 1.59}, {"member": "amorphous TaN", "note": "Its record has doubts on 2 of 6 places.", "PBEsol": 0.65, "RPBE": 1.01}, {"member": "amorphous Ta₅₀N₃₂O₁₈", "r²SCAN": 0.91, "PBEsol": 0.74, "RPBE": 1.19}]}, {"quantity": "the mean barrier of the lowest single hop that was found from where it came to rest, in eV", "methods_and_checks": ["Plane-wave PAW DFT, on paths that a learned potential proposed, in cells of 100 to 120 atoms that learned potentials quenched. The other methods are single points on them, and PBEsol's and RPBE's are scaled to their own volumes. This missed its check. It rests on three loose measurements of Cu's activation energy, with a mark of 25% on average. The last probably includes the energy of solution, and our mean top over the element is 58% under it. We found no value that we could use for amorphous Ta–N, Ta–Si–N, Ti–Si–N, W–N or a carbide. In 32 scored cases in metallic glasses the same barrier was on average 53% off, and too low in all. So these single hops' barriers and rates shouldn't be taken for those of long-range diffusion. No solution energy was checked. Sites differ, so in nitrides and carbides a case's mean solution energy has a standard error of about 0.24 eV (34% of its typical size), and its mean barrier one of 0.23 eV (18%). In other hosts those are 0.16 eV (26%) and 0.18 eV (16%)."], "members": [{"member": "amorphous TaC", "note": "In 1 of 6 places it took a host atom's site. Its record has doubts on 4 of 6 places.", "r²SCAN": 1.27, "PBEsol": 1.37, "RPBE": 1.18}, {"member": "amorphous Ta₅₀C₂₅N₂₅", "note": "Its record has doubts on 2 of 6 places.", "PBEsol": 2.01, "RPBE": 1.9}, {"member": "amorphous TaN", "note": "Its record has doubts on 2 of 6 places.", "r²SCAN": 3.05, "PBEsol": 3.14, "RPBE": 2.84}, {"member": "amorphous Ta₅₀N₃₂O₁₈", "r²SCAN": 2.61, "PBEsol": 2.47, "RPBE": 2.47}]}, {"quantity": "the mean energy at that hop's top, against the guest's element, in eV", "methods_and_checks": ["Plane-wave PAW DFT, on paths that a learned potential proposed, in cells of 100 to 120 atoms that learned potentials quenched. The other methods are single points on them, and PBEsol's and RPBE's are scaled to their own volumes. This missed its check. It rests on three loose measurements of Cu's activation energy, with a mark of 25% on average. The last probably includes the energy of solution, and our mean top over the element is 58% under it. We found no value that we could use for amorphous Ta–N, Ta–Si–N, Ti–Si–N, W–N or a carbide. In 32 scored cases in metallic glasses the same barrier was on average 53% off, and too low in all. So these single hops' barriers and rates shouldn't be taken for those of long-range diffusion. No solution energy was checked. Sites differ, so in nitrides and carbides a case's mean solution energy has a standard error of about 0.24 eV (34% of its typical size), and its mean barrier one of 0.23 eV (18%). In other hosts those are 0.16 eV (26%) and 0.18 eV (16%)."], "members": [{"member": "amorphous TaC", "note": "In 1 of 6 places it took a host atom's site. Its record has doubts on 4 of 6 places.", "r²SCAN": 1.97, "PBEsol": 1.62, "RPBE": 1.88}, {"member": "amorphous Ta₅₀C₂₅N₂₅", "note": "Its record has doubts on 2 of 6 places.", "r²SCAN": 3.76, "PBEsol": 3.29, "RPBE": 3.49}, {"member": "amorphous TaN", "note": "Its record has doubts on 2 of 6 places.", "r²SCAN": 4.05, "PBEsol": 3.79, "RPBE": 3.86}, {"member": "amorphous Ta₅₀N₃₂O₁₈", "r²SCAN": 3.52, "PBEsol": 3.2, "RPBE": 3.66}], "agreement": {"margin": 0.05, "all methods": {"on_each_member's_sign": {"agree": 4, "disagree": 0}, "on_each_pair's_order": {"agree": 5}}, "PBEsol against r²SCAN": {"on_each_member's_sign": {"agree": 4, "disagree": 0}, "on_each_pair's_order": {"agree": 6, "disagree": 0}, "mean_difference": -0.35, "mean_absolute_difference_as_percent_of_the_mean_size": 10.5, "mean_absolute_difference_in_changes_between_members_as_percent_of_their_mean_size": 10.2}, "RPBE against r²SCAN": {"on_each_member's_sign": {"agree": 4, "disagree": 0}, "on_each_pair's_order": {"agree": 5}, "mean_difference": -0.102, "mean_absolute_difference_as_percent_of_the_mean_size": 5.2, "mean_absolute_difference_in_changes_between_members_as_percent_of_their_mean_size": 20.5}}}]}